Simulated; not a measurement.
{"formula": "TlTaS3", "space_group": "Pnma", "property": "formation and cohesive energy", "units": {"formation energy": "eV per atom", "cohesive energy": "eV per atom"}, "notes": ["The measured volume is a single paper's, mostly at room temperature, and other papers' can differ from it by 1 or 2%.", "These energies are for 0 K, without zero-point motion, and without spin–orbit coupling unless their method names it.", "The starting structure is a measured one from the Crystallography Open Database, with 20 atoms in the primitive cell.", "A method without structure_from relaxed the crystal itself. Its time sums all of its runs on this crystal, with any search of magnetic orders. A method with structure_from starts from that ground state, whose runs its time leaves out, and so does one with relaxed_again_from, which then relaxes the crystal by its own method. Runs on elements and free atoms, which many crystals share, are mostly left out too. Machines differ, so like runs' times can differ severalfold. K-points are counted before symmetry."], "calculated": {"the local density approximation": [{"method": "LDA", "program": "our DFT code", "notes": ["Its PAW files were made for PBE, and in tests two programs' LDA formation energies typically differed by 0.01 eV per atom, and by 0.02 in oxides."], "values": {"formation energy": -0.822}, "volume_above_measured_percent": -6.9, "vCPU_hours": 0.32, "longest_run": "Our DFT code, LDA single point with band energies (20 atoms, 96 k-points, bands at 125 k-points): 21 s on 16 vCPUs (Intel Xeon)"}], "GGAs": [{"method": "BLYP", "program": "our DFT code", "values": {"formation energy": -0.884}, "volume_above_measured_percent": 18.8, "vCPU_hours": 0.35, "longest_run": "Our DFT code, BLYP relaxation (20 atoms, 42 k-points, 13 steps): 31 s on 16 vCPUs (AMD EPYC)"}, {"method": "PBE", "program": "VASP 6.6.1", "values": {"formation energy": -0.8}, "volume_above_measured_percent": 6.8}, {"method": "PBE", "program": "our DFT code", "values": {"formation energy": -0.808}, "volume_above_measured_percent": 6.9, "vCPU_hours": 0.23, "longest_run": "Our DFT code, PBE relaxation (20 atoms, 42 k-points, 10 steps): 19 s on 16 vCPUs (Intel Xeon)"}, {"method": "PBEsol", "program": "our DFT code", "values": {"formation energy": -0.808}, "volume_above_measured_percent": -2.5, "vCPU_hours": 0.23, "longest_run": "Our DFT code, PBEsol relaxation (20 atoms, 42 k-points, 8 steps): 17 s on 16 vCPUs (Intel Xeon)"}, {"method": "PBEsol", "program": "VASP 6.6.1", "values": {"formation energy": -0.802}, "volume_above_measured_percent": -2.4}, {"method": "revPBE", "program": "our DFT code", "caution": "Some of these results are doubtful; see the notes after them.", "values": {"formation energy": -0.773}, "volume_above_measured_percent": 37.7, "vCPU_hours": 0.37, "longest_run": "Our DFT code, revPBE relaxation (20 atoms, 42 k-points, 17 steps): 28 s on 16 vCPUs (AMD EPYC)", "notes_on_the_results": {"notes": ["Its relaxation moved far from the starting structure, so its bonding may differ from the real crystal's."]}}, {"method": "RPBE", "program": "our DFT code", "caution": "Some of these results are doubtful; see the notes after them.", "values": {"formation energy": -0.776}, "volume_above_measured_percent": 34.2, "vCPU_hours": 1.1, "longest_run": "Our DFT code, RPBE relaxation (20 atoms, 42 k-points, 25 steps): 3.0 min on 16 vCPUs (AMD EPYC)", "notes_on_the_results": {"notes": ["Its relaxation moved far from the starting structure, so its bonding may differ from the real crystal's."]}}], "GGAs with dispersion forces": [{"method": "BEEF-vdW", "program": "VASP 6.6.1", "values": {"formation energy": -0.832}, "volume_above_measured_percent": 8.6}, {"method": "optB86b-vdW", "program": "VASP 6.6.1", "values": {"formation energy": -0.864}, "volume_above_measured_percent": 0.1}, {"method": "optB88-vdW", "program": "VASP 6.6.1", "values": {"formation energy": -0.909}, "volume_above_measured_percent": 2.7}, {"method": "PBE+D3", "program": "our DFT code", "values": {"formation energy": -0.831}, "volume_above_measured_percent": -1.4, "vCPU_hours": 0.31, "longest_run": "Our DFT code, PBE+D3 relaxation (20 atoms, 42 k-points, 10 steps): 27 s on 16 vCPUs (AMD EPYC)"}, {"method": "rev-vdW-DF2", "program": "VASP 6.6.1", "values": {"formation energy": -0.864}, "volume_above_measured_percent": 0.6}, {"method": "revPBE+D3", "program": "our DFT code", "values": {"formation energy": -0.848}, "volume_above_measured_percent": -3.6, "vCPU_hours": 0.21, "longest_run": "Our DFT code, revPBE+D3 single point (20 atoms, 128 k-points): 18 s on 4 vCPUs (AMD EPYC)"}, {"method": "rVV10", "program": "VASP 6.6.1", "values": {"formation energy": -0.863}, "volume_above_measured_percent": 4.2}, {"method": "vdW-DF-cx", "program": "VASP 6.6.1", "values": {"formation energy": -0.844}, "volume_above_measured_percent": -2.1}, {"method": "vdW-DF2", "program": "VASP 6.6.1", "values": {"formation energy": -0.974}, "volume_above_measured_percent": 14.4}, {"method": "vdW-DF3-opt2", "program": "VASP 6.6.1", "values": {"formation energy": -0.866}, "volume_above_measured_percent": -0.3}], "meta-GGAs": [{"method": "LAK", "program": "VASP 6.6.1", "values": {"formation energy": -1.012}, "volume_above_measured_percent": 9.9}, {"method": "MS2", "program": "VASP 6.6.1", "values": {"formation energy": -0.815}, "volume_above_measured_percent": 1.6}, {"method": "OFR2", "program": "VASP 6.6.1", "notes": ["In our tests this functional took one or more elements, which it isn't run on, to energies that seem too low by over 0.1 eV per atom. A compound could do the same."], "values": {"formation energy": -0.88}, "volume_above_measured_percent": -0.3}, {"method": "revTPSS", "program": "VASP 6.6.1", "notes": ["In our tests this functional took one or more elements, which it isn't run on, to energies that seem too low by over 0.1 eV per atom. A compound could do the same."], "values": {"formation energy": -0.792}, "volume_above_measured_percent": 0.4}, {"method": "r²SCAN", "program": "our DFT code", "values": {"formation energy": -0.96, "cohesive energy": 4.74}, "volume_above_measured_percent": 3.4, "vCPU_hours": 0.27, "longest_run": "Our DFT code, r²SCAN single point with band energies (20 atoms, 60 k-points, bands at 88 k-points): 18 s on 16 vCPUs (Intel Xeon)"}, {"method": "r²SCAN", "program": "VASP 6.6.1", "values": {"formation energy": -0.963, "cohesive energy": 4.72}, "volume_above_measured_percent": 3.4}, {"method": "r²SCAN", "program": "ABINIT 10.8.3", "values": {"formation energy": -0.969}, "volume_above_measured_percent": 3.7}, {"method": "r²SCAN+D3", "program": "our DFT code", "values": {"formation energy": -0.961}, "volume_above_measured_percent": 0.2, "vCPU_hours": 0.36, "longest_run": "Our DFT code, r²SCAN+D3 single point with band energies (20 atoms, 60 k-points, bands at 88 k-points): 40 s on 16 vCPUs (AMD EPYC)"}, {"method": "r²SCAN+D4", "program": "our DFT code", "values": {"formation energy": -0.971}, "volume_above_measured_percent": 1.4, "vCPU_hours": 0.3, "longest_run": "Our DFT code, r²SCAN+D4 single point (20 atoms, 96 k-points): 22 s on 4 vCPUs (AMD EPYC)"}, {"method": "r²SCAN+rVV10", "program": "our DFT code", "values": {"formation energy": -0.959, "cohesive energy": 4.94}, "volume_above_measured_percent": 0.1, "vCPU_hours": 0.33, "longest_run": "Our DFT code, r²SCAN+rVV10 single point with band energies (20 atoms, 60 k-points, bands at 88 k-points): 16 s on 16 vCPUs (AMD EPYC)"}, {"method": "r²SCAN-L", "program": "VASP 6.6.1", "notes": ["In our tests this functional took one or more elements, which it isn't run on, to energies that seem too low by over 0.1 eV per atom. A compound could do the same."], "values": {"formation energy": -0.961}, "volume_above_measured_percent": 4.0}, {"method": "SCAN", "program": "VASP 6.6.1", "values": {"formation energy": -0.904}, "volume_above_measured_percent": 2.7}, {"method": "r²SCAN+rVV10, corrected for spin–orbit coupling", "program": "our DFT code", "structure_from": "r²SCAN+rVV10", "spin_orbit_shift_from": {"formation energy": "r²SCAN+rVV10+SOC in our DFT code"}, "values": {"formation energy": -0.925}, "vCPU_hours": 0.42, "longest_run": "Our DFT code, r²SCAN+rVV10+SOC single point with band energies (20 atoms, 36 k-points, bands at 15 k-points): 52 s on 16 vCPUs (AMD EPYC)"}, {"method": "r²SCAN, corrected for spin–orbit coupling", "program": "our DFT code", "structure_from": "r²SCAN", "spin_orbit_shift_from": {"formation energy": "r²SCAN+SOC in our DFT code"}, "values": {"formation energy": -0.925}, "vCPU_hours": 0.12, "longest_run": "Our DFT code, r²SCAN+SOC single point with band energies (20 atoms, 36 k-points, bands at 16 k-points): 27 s on 16 vCPUs (Intel Xeon)"}], "hybrid functionals": [{"method": "B3LYP", "program": "our DFT code", "values": {"formation energy": -0.976}, "volume_above_measured_percent": 14.4, "vCPU_hours": 4.9, "longest_run": "Our DFT code, B3LYP single point (20 atoms, 24 k-points): 5.1 min on 16 vCPUs (AMD EPYC)"}, {"method": "HSE06", "program": "our DFT code", "values": {"formation energy": -0.895}, "volume_above_measured_percent": 5.3, "vCPU_hours": 3.9, "longest_run": "Our DFT code, HSE06 single point (20 atoms, 24 k-points, spin-polarised): 3.5 min on 16 vCPUs (AMD EPYC)"}, {"method": "HSE06", "program": "VASP 6.6.1", "values": {"formation energy": -0.883}, "volume_above_measured_percent": 5.1}, {"method": "HSE06+D3", "program": "our DFT code", "values": {"formation energy": -0.885}, "volume_above_measured_percent": -4.3, "vCPU_hours": 5.2, "longest_run": "Our DFT code, HSE06+D3 single point (20 atoms, 24 k-points, spin-polarised): 3.7 min on 16 vCPUs (AMD EPYC)"}, {"method": "HSEsol", "program": "our DFT code", "values": {"formation energy": -0.896}, "volume_above_measured_percent": -1.1, "vCPU_hours": 7.1, "longest_run": "Our DFT code, HSEsol relaxation (20 atoms, 24 k-points, 8 steps): 9.5 min on 16 vCPUs (AMD EPYC)"}, {"method": "PBE0", "program": "our DFT code", "values": {"formation energy": -0.911}, "volume_above_measured_percent": 5.1, "vCPU_hours": 4.3, "longest_run": "Our DFT code, PBE0 single point (20 atoms, 24 k-points, spin-polarised): 5.5 min on 16 vCPUs (Intel Xeon)"}, {"method": "r²SCAN0", "program": "our DFT code", "values": {"formation energy": -1.008}, "volume_above_measured_percent": 3.4, "vCPU_hours": 3.9, "longest_run": "Our DFT code, r²SCAN0 single point (20 atoms, 24 k-points, spin-polarised): 4.4 min on 16 vCPUs (AMD EPYC)"}, {"method": "r²SCANh", "program": "our DFT code", "values": {"formation energy": -0.98}, "volume_above_measured_percent": 3.4, "vCPU_hours": 3.7, "longest_run": "Our DFT code, r²SCANh single point (20 atoms, 24 k-points, spin-polarised): 3.6 min on 16 vCPUs (AMD EPYC)"}, {"method": "HSE06, corrected for spin–orbit coupling", "program": "our DFT code", "structure_from": "HSE06", "spin_orbit_shift_from": {"formation energy": "r²SCAN+SOC in our DFT code"}, "values": {"formation energy": -0.86}, "vCPU_hours": 0.86, "longest_run": "Our DFT code, HSE06+SOC single point with band energies (20 atoms, 10 k-points, bands at 3 k-points): 69 s on 32 vCPUs (AMD EPYC)"}]}, "without_a_value": [{"methods": ["AM05 in VASP"], "why": "It ran, and gave no value of this that we count. Its report says: Elemental S couldn't be calculated in AM05, so there is no formation energy."}]}